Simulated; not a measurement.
{"formula": "NbSe2Cl2", "space_group": "P-1", "property": "Seebeck coefficient against doping and temperature", "of": {"carriers": "holes"}, "method": {"name": "Boltzmann equation at a constant relaxation time, on HSE06's bands with spin–orbit coupling, as our own script fitted them to its levels and r²SCAN's", "program": "The DFT code and BoltzTraP2 26.3.1", "known_error": "In our only tests with gaps over 1 eV in r²SCAN, on three oxides and TiCoSb, whose gaps reach 2.2 eV, it fell short of all 14 measured coefficients, typically by a third."}, "notes": ["BoltzTraP2 interpolated the bands from 573 k-points that symmetry leaves distinct, and misses further points near the edges by about 1 meV.", "Each mass is that of one parabolic band with as many holes and the same conductivity or Seebeck coefficient.", "The values without an axis are for grains of all orientations side by side. In so low a symmetry the axes are the conductivity's principal ones, which are found anew at each doping and temperature.", "While one sign of carrier conducts, the coefficient depends on how the relaxation time changes with energy, and not on its length. The second set of values has scattering in proportion to the density of states, which in doped crystals missed measurements by more, nearly always falling short, and sometimes had the wrong sign.", "The highest power factor is sought among the dopings of 10¹⁷ to 10²¹ per cm³ that give the coefficient the carriers' own sign, and leave the Fermi level within 0.5 eV of the gap.", "Doping only moves the Fermi level in the static crystal's bands, which is crude at 10²¹ per cm³. Phonon drag and polarons are left out, and whether the crystal can be so doped or so heated isn't calculated.", "The remaining notes are on the crystal's structure and ground state.", "The gap in r²SCAN+rVV10 is typically 20 to 30% too narrow, by our tests."], "caution": "Some of these results are doubtful; see the notes after them.", "structure": {"cell": {"a": 6.346, "b": 6.54, "c": 7.294, "alpha": 66.94, "beta": 68.6, "gamma": 60.99}, "sites": [["Nb", "2i", 0.128, 0.2427, -0.0001], ["Se", "2i", 0.0837, 0.6048, 0.6672], ["Se", "2i", 0.2684, 0.4539, 0.1455], ["Cl", "2i", 0.1594, 0.9871, 0.7836], ["Cl", "2i", 0.4229, 0.8534, 0.2175]], "relaxed_in": "r²SCAN+rVV10", "starting_structure": "a measured one from the Crystallography Open Database"}, "values": {"net_doping_per_cm3": [1e+18, 1e+19, 1e+20, 1e+21], "seebeck_coefficient_microvolt_per_K": {"300 K": [648, 450, 254, 83], "600 K": [717, 518, 321, 126], "900 K": [744, 546, 347, 146]}, "seebeck_coefficient_with_scattering_by_density_of_states_microvolt_per_K": {"300 K": [607, 408, 214, 49], "600 K": [677, 479, 282, 92], "900 K": [714, 516, 318, 121]}, "seebeck_coefficient_by_axis_microvolt_per_K": {"best conducting": {"300 K": [645, 447, 252, 82], "600 K": [714, 516, 318, 124], "900 K": [741, 543, 344, 143]}, "second": {"300 K": [664, 466, 271, 97], "600 K": [734, 535, 337, 141], "900 K": [759, 561, 362, 161]}, "third": {"300 K": [642, 443, 244, 57], "600 K": [698, 500, 301, 104], "900 K": [727, 529, 330, 129]}}, "conductivity_over_relaxation_time_1e18_per_ohm_m_s": {"300 K": [0.012, 0.12, 1.2, 11], "600 K": [0.01, 0.1, 0.99, 8.5], "900 K": [0.0079, 0.079, 0.78, 6.8]}, "conductivity_over_relaxation_time_by_axis_1e18_per_ohm_m_s": {"best conducting": {"300 K": [0.027, 0.27, 2.7, 23], "600 K": [0.022, 0.22, 2.1, 18], "900 K": [0.017, 0.17, 1.7, 14]}, "second": {"300 K": [0.0063, 0.063, 0.64, 6.6], "600 K": [0.0059, 0.059, 0.59, 5.5], "900 K": [0.005, 0.05, 0.5, 4.6]}, "third": {"300 K": [0.0035, 0.035, 0.34, 2.4], "600 K": [0.0025, 0.025, 0.25, 1.8], "900 K": [0.0018, 0.018, 0.18, 1.4]}}, "undoped_seebeck_coefficient_microvolt_per_K": {"900 K": -314}, "undoped_seebeck_coefficient_with_scattering_by_density_of_states_microvolt_per_K": {"900 K": -314}, "undoped_seebeck_coefficient_by_axis_microvolt_per_K": {"best conducting": {"900 K": -1070}, "second": {"900 K": 685}, "third": {"900 K": 507}}, "undoped_conductivity_over_relaxation_time_1e18_per_ohm_m_s": {"900 K": 0.00012}, "undoped_conductivity_over_relaxation_time_by_axis_1e18_per_ohm_m_s": {"best conducting": {"900 K": 0.0002}, "second": {"900 K": 0.00012}, "third": {"900 K": 3.9e-05}}, "undoped_carriers_of_each_sign_per_cm3": {"900 K": 5600000000000000.0}, "fermi_level_below_the_valence_band_top_eV": {"300 K": [-0.14, -0.08, -0.01, 0.09], "600 K": [-0.33, -0.21, -0.08, 0.06], "900 K": [-0.53, -0.36, -0.17, 0.03]}, "conductivity_mass_in_electron_masses": {"300 K": [2.3, 2.3, 2.3, 2.7], "600 K": [2.8, 2.8, 2.8, 3.3], "900 K": [3.6, 3.6, 3.6, 4.2]}, "seebeck_mass_in_electron_masses": {"300 K": [3.3, 3.3, 3.3, 2.9], "600 K": [2.8, 2.8, 2.8, 2.4], "900 K": [2.3, 2.3, 2.3, 2.0]}, "highest_power_factor_over_relaxation_time_1e10_W_per_m_K2_s": {"300 K": 9.9, "600 K": 16, "900 K": 16}, "doping_at_that_power_factor_per_cm3": {"300 K": 3e+20, "600 K": 5e+20, "900 K": 6e+20}, "seebeck_coefficient_at_that_power_factor_microvolt_per_K": {"300 K": 157, "600 K": 184, "900 K": 194}, "gap_of_these_bands_eV": 1.87}, "ground_state": {"method": "r²SCAN+rVV10", "program": "dft", "energy_above_hull_meV_per_atom": 0, "magnetic_order": "none"}, "notes_on_the_results": {"notes": ["The bands are r²SCAN's, corrected by a fit to HSE06's own levels at 44 k-points. Near the edges the fit misses a point that is left out of it by about 2 meV, on average.", "The bands have a gap of 1.87 eV, against a gap of 1.18 eV in r²SCAN with spin–orbit coupling.", "Within 0.3 eV of their top, the valence bands have maxima at the zone-boundary point k = (0, 0.5, 0.5) (one valley). Here k is in the reciprocal axes of the conventional cell. Valleys with a barrier of under 15 meV between them count as one.", "The undoped values hang on the gap, and the coefficient above all on the assumption that electrons and holes have the same relaxation time. At 900 K they hold only for a perfect crystal, since a real one's defects can outnumber so few carriers. At 900 K the coefficient can be tens of μV/K off, since the sums count no state over 18 kT from the Fermi level. At 300 and 600 K the gap is too wide for the sums to give them."]}, "run_times": {"this_property": ["r²SCAN single point, 2 runs (10 atoms): 7 s (48 k-points) and 22 s (180 k-points) on 4 vCPUs.", "r²SCAN single point with band energies, 3 runs (10 atoms, 48 k-points): from 19 s (bands at 30 k-points) to 38 s (bands at 190 k-points) on 4 vCPUs (Intel Xeon), summing to 80 s.", "r²SCAN+SOC single point with band energies, 8 runs (10 atoms, 48 k-points): from 19 s (bands at 14 k-points) to 45 s (bands at 100 k-points) on 16 vCPUs, summing to 3.7 min.", "Gaussian-process model of a hybrid's correction to the bands, 3 runs: 2 to 3 s each on 4 vCPUs (AMD EPYC), summing to 8 s.", "HSE06+SOC single point with band energies, 2 runs (10 atoms, 3×3×3 k-mesh, light settings): 71 s (bands at 18 k-points) and 1.9 min (bands at 12 k-points) on 16 vCPUs.", "BoltzTraP2, band interpolation and Boltzmann transport (10 atoms, 6 bands, 573 irreducible k-points): 13 s on 4 vCPUs (AMD EPYC).", "BoltzTraP2, band interpolation and search for valleys (10 atoms, 6 bands, 573 irreducible k-points): 9 s on 4 vCPUs (AMD EPYC).", "Together these used 2.0 vCPU-hours."]}}